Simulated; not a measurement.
{"formula": "Mg3Au", "space_group": "P6_3cm", "property": "Bader charges", "method": {"name": "r²SCAN, with Bader's analysis of the density", "program": "our DFT code", "known_error": "In our tests on over 100 crystals, our DFT code's and VASP's mean charges of an element differed by 0.01 e in the median, and by about 0.3 e at most, in perchlorates, where our DFT code's match a calculation with all the electrons."}, "notes": ["A Bader charge is not an oxidation state: in a salt it's usually smaller, and in an alloy it also counts how the atoms share the space.", "Our own script averages the atoms' charges, and gives any maximum of the density on a bond between two like atoms of a non-metal or metalloid to those atoms.", "Electrons between the atoms, as in an electride, count as an atom's unless the density has a maximum there.", "The values leave out spin–orbit coupling."], "structure": {"cell": {"a": 8.054, "c": 8.493}, "sites": [["Mg", "2a", 0, 0, 0], ["Mg", "4b", "1/3", "2/3", 0.1143], ["Mg", "6c", 0.2821, 0, 0.2406], ["Mg", "6c", 0.3742, 0, 0.8972], ["Au", "6c", 0.3288, 0, 0.5688]], "relaxed_in": "r²SCAN", "starting_structure": "a calculated one from the Materials Project"}, "values": {"mean_charges_e": {"Mg": 1.45, "Au": -4.35}, "mean_basin_volumes_Å3": {"Mg": 7.8, "Au": 56.1}}, "ground_state": {"method": "r²SCAN", "program": "our DFT code", "energy_above_hull_meV_per_atom": 0, "magnetic_order": "none"}, "run_times": {"this_property": ["Our DFT code, r²SCAN single point with Bader charges (24 atoms, 6×6×6 k-mesh): 29 s on 16 vCPUs (AMD EPYC)."]}}